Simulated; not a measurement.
{"formula": "K3MnIn3Br8", "space_group": "R-3m", "property": "band gap", "method": {"name": "HSE06, without phonons or spin–orbit coupling", "program": "dft", "known_error": "We have no test on such magnets, and in our tests on 44 magnetic insulators of 3d metals HSE06 missed the measured gap by 0.7 eV on average."}, "notes": ["The least direct gap is taken within one spin.", "Excitations within a partly filled d shell can absorb light far below this gap.", "HSE06 with spin–orbit coupling isn't set up here for magnets.", "Spin–orbit coupling, which is left out, may change this gap.", "Coordinates of k are in the reciprocal axes of the conventional cell.", "The remaining notes are on the crystal's structure and ground state.", "r²SCAN+U+rVV10 can choose the wrong magnetic order, or give one to a crystal that really has none."], "caution": "The crystal's structure or ground state is in some doubt; see the notes after the results.", "structure": {"cell": {"a": 9.202, "c": 22.321}, "sites": [["K", "9d", 0.5, 0, 0.5], ["Mn", "3a", 0, 0, 0], ["In", "9e", 0.5, 0, 0], ["Br", "6c", 0, 0, 0.2478], ["Br", "18h", 0.1401, 0.8599, 0.0709]], "relaxed_in": "r²SCAN+U+rVV10 (U = 1.7 eV on Mn)", "starting_structure": "a calculated one from the Alexandria database"}, "values": {"band_gap_eV": 3.45, "gap_type": "between opposite spins", "valence_top_at": "zone-boundary point k = (0.5, 0, 0.5)", "conduction_bottom_at": "zone-boundary point k = (0, 0, 1.5)", "least_direct_gap_eV": 3.71, "least_direct_gap_at": "zone-boundary point k = (0, 0, 1.5)", "band_gap_with_spin_orbit_eV": null, "sizes_of_the_largest_moments_within_atomic_spheres_μB": {"Mn": 4.6}}, "ground_state": {"method": "r²SCAN+U+rVV10", "program": "dft", "energy_above_hull_meV_per_atom": 61, "band_gap_eV": 2.91, "magnetic_order": "ferromagnetic", "kind_of_order_is_decided_in_this_method": false}, "notes_on_the_results": {"notes": ["The valence top is in the minority spin, and the conduction bottom in the other.", "The remaining notes are on the crystal's structure and ground state.", "The magnetic order is undecided, since the lowest states are too close to rank with confidence. The spins lie 9.1 Å or more apart and hardly couple, so they would be paramagnetic at all but the lowest temperatures."]}, "run_times": {"this_property": ["HSE06 single point with band energies (15 atoms, 16 k-points, bands at 2 k-points, spin-polarised): 44 s on 16 vCPUs (Intel Xeon)."]}}